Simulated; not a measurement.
{"formula": "CuNbO3F", "space_group": "P-1", "property": "dielectric response", "method": {"name": "r²SCAN finite displacements for the vibrations and the Born charges, by forces and Berry phases, and HSE06 perturbation theory for the electronic permittivity, at 0 K, in its magnetic order", "program": "dft", "known_error": "In our tests of this method on magnetic insulators in which HSE06 gave a value, most of them with a U, the electronic permittivity was typically 5% from the measured one (12 crystals, whose mean errors reached 10%), and the static one typically 7% (15, many measured at room temperature, whose mean errors reached 21%)."}, "notes": ["Perturbation theory here doesn't take r²SCAN with spin, so the electronic permittivity is HSE06's, on the same structure.", "The indices and the reflectance, at normal incidence, hold well below the gap and above the vibrations, and the polarisability is by Clausius and Mossotti's relation. A single permittivity is a mean over directions, and the single index and the reflectance follow from the mean electronic permittivity. The principal indices are listed lowest first, and the birefringence is their spread.", "Tensors have x along a and y in the plane of a and b, and a Born tensor is that of the atom at its site's listed position, with a row for each direction of the field. An element's sites are numbered in the structure's order.", "The listed frequencies are harmonic, at Γ and transverse, with each degenerate set given once. Stability away from Γ wasn't calculated.", "The remaining notes are on the crystal's structure and ground state.", "r²SCAN can choose the wrong magnetic order, or give one to a crystal that really has none."], "caution": "The crystal's structure or ground state is in some doubt; see the notes after the results.", "values": {"static_permittivity": 12.2, "electronic_permittivity": 3.93, "ionic_permittivity": 8.31, "refractive_index": 1.98, "principal_refractive_indices": [1.863, 2.005, 2.074], "birefringence": 0.211, "reflectance_below_the_gap": 0.108, "electronic_polarisability_Å3_per_formula_unit": 8.84, "static_permittivity_tensor": [[16.9, 0.4, 0.21], [0.4, 11.3, 0.99], [0.21, 0.99, 8.51]], "electronic_permittivity_tensor": [[3.9, -0.21, 0.11], [-0.21, 3.69, 0.24], [0.11, 0.24, 4.2]], "born_charges_e": [{"site": "Cu", "mean": 2.22, "tensor": [[1.86, -0.34, 0.23], [-0.5, 2.16, 0.2], [0.24, 0.28, 2.62]]}, {"site": "Nb", "mean": 6.08, "tensor": [[6.88, -0.45, 0], [0.03, 5.68, 0.4], [0.07, 0.44, 5.68]]}, {"site": "O1", "mean": -2.15, "tensor": [[-1.25, 0.26, -0.03], [0.16, -3.42, -0.94], [-0.19, -1.07, -1.79]]}, {"site": "O2", "mean": -1.85, "tensor": [[-0.79, 0.01, -0.11], [0, -0.74, -0.27], [-0.12, 0.12, -4.02]]}, {"site": "O3", "mean": -2.86, "tensor": [[-5.39, 0.1, -0.02], [0.02, -1.36, 0.55], [-0.02, 0.44, -1.82]]}, {"site": "F", "mean": -1.44, "tensor": [[-1.32, 0.41, -0.07], [0.29, -2.33, 0.05], [0.02, -0.21, -0.68]]}], "infrared_active_frequencies_cm-1": [112, 160, 191, 216, 257, 292, 300, 322, 368, 407, 434, 500, 527, 643, 917], "permittivity_that_each_adds": [0.35, 1.41, 0.51, 0.36, 0.22, 0.58, 0.07, 1.0, 0.06, 0.62, 0.72, 0.46, 1.14, 0.56, 0.26], "other_optical_frequencies_cm-1": [100, 123, 144, 151, 170, 198, 225, 273, 289, 300, 354, 390, 398, 448, 473, 640, 721, 940], "highest_polar_longitudinal_frequency_cm-1": 1019}, "structure": {"cell": {"a": 3.779, "b": 6.62, "c": 6.593, "alpha": 66.76, "beta": 86.75, "gamma": 81.34}, "sites": [["Cu", "2i", 0.2136, 0.3552, 0.1914], ["Nb", "2i", 0.2352, 0.1641, 0.7798], ["O", "2i", 0.1759, 0.3955, 0.8878], ["O", "2i", 0.2217, 0.3079, 0.4892], ["O", "2i", 0.2516, 0.9179, 0.1458], ["F", "2i", 0.3331, 0.85, 0.7588]], "relaxed_in": "r²SCAN", "starting_structure": "a measured one from the Crystallography Open Database"}, "ground_state": {"method": "r²SCAN", "program": "dft", "energy_above_hull_meV_per_atom": 27, "magnetic_order": "antiferromagnetic"}, "notes_on_the_results": {"notes": ["Of the 8.31 that the ions add to the mean permittivity, 1.41 comes from the vibration at 160 cm⁻¹ (kinetic energy 42% O, 24% Cu, 23% F and 10% Nb), 1.14 from that at 527 cm⁻¹ (89% O) and 1.00 from that at 322 cm⁻¹ (54% O, 24% Cu and 16% F). The lowest vibration that adds 0.1 or more is at 112 cm⁻¹ (61% Cu and 33% Nb), and adds 0.35. The polar vibrations' mean frequency, weighted by what each adds and taken over inverse squares, is 243 cm⁻¹.", "The lowest optical vibration's kinetic energy is 79% Cu and 12% O, and the highest one's 89% O.", "The structure's symmetry forbids piezoelectricity.", "For comparison, the crystal was relaxed again and calculated wholly in PBEsol, with a U of 7 eV on Cu. Its volume there is 0.4% larger. That gives a mean electronic permittivity of 4.71 and a static one of 13.3, with the lowest vibration at 88 cm⁻¹. That relaxation, and any run in PBEsol with phonons or Berry phases, count in this record's times, but not in its values.", "The remaining notes are on the crystal's structure and ground state.", "Without a U, the gap in r²SCAN of a compound with moments on an open d shell can be several times too narrow."]}, "run_times": {"this_property": ["r²SCAN finite-difference Γ-point phonons with their ground state (24 atoms, 56 k-points, spin-polarised): 66 min on 16 vCPUs (AMD EPYC).", "r²SCAN single point with Berry-phase polarisation, 37 runs (24 atoms, 96 k-points, spin-polarised): 2.2 to 4.4 min each on 16 vCPUs, summing to 2.1 h.", "HSE06 single point (24 atoms, 16 k-points, spin-polarised): 43 s on 16 vCPUs (AMD EPYC).", "HSE06 DFPT permittivity and Born charges with their ground state (24 atoms, 16 k-points, spin-polarised): 14 min on 32 vCPUs (AMD EPYC).", "PBEsol+U single point, 3 runs (24 atoms, spin-polarised): from 8 s (36 k-points) to 16 s (144 k-points) on 16 vCPUs (AMD EPYC), summing to 35 s.", "PBEsol+U single point, 2 runs (24 atoms, 20 k-points, spin-polarised, light settings): 11 to 12 s each on 4 vCPUs.", "PBEsol+U search for the lowest filling of the orbitals, 2 runs (24 atoms, 8 k-points, spin-polarised, light settings): 11 to 27 s each on 4 vCPUs.", "PBEsol+U relaxation (24 atoms, 36 k-points, spin-polarised, 7 steps): 14 s on 16 vCPUs (AMD EPYC).", "PBEsol+U single point with band energies, 3 runs (24 atoms, 144 k-points, spin-polarised): from 20 s (bands at 44 k-points) to 29 s (bands at 123 k-points) on 16 vCPUs (AMD EPYC), summing to 71 s.", "PBEsol+U DFPT Γ-point phonons, permittivity and Born charges with their ground state (24 atoms, 56 k-points, 64-point k-mesh for the field's response in a reduced basis, spin-polarised): 49 min on 16 vCPUs (AMD EPYC).", "Together these used 72 vCPU-hours."]}}